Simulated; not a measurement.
{"film": "amorphous InGaZnO₄", "defect": "one H in an oxygen vacancy", "method": "Plane-wave PAW DFT in VASP 6.6.1, with the potentials In_d, Ga_d_GW, Zn, O and H, at 450 eV, in a periodic amorphous cell of about 72 metal atoms, made self-consistent at the one k-point (¼, ¼, ¼). Each run begins with a rough one in PBEsol, which in a charged cell gives a BRMIX warning, as it starts from neutral atoms. Every run is a single point at a structure that r²SCAN relaxed in our DFT code, in a cell that a learned potential had quenched. A defect's structure is a minimum from a search about one site. It needn't be the lowest there, nor its charge the stable one. The cell has one defect for about 100 O, and a uniform background cancels any charge. Its O are matched to the perfect film's by the least movement, which also names any vacant site, and a distance from the defect is from the nearest of that site and its H. r²SCAN and LAK are meta-GGAs, and HSE06 is a screened hybrid. A hyperfine coupling, as ESR or ENDOR sees it, is between the cell's one unpaired electron and a nucleus, with the atoms at rest, scalar relativity and no spin–orbit coupling. It has an isotropic (Fermi contact) part and a dipolar one, and its principal values include both. The core's polarisation is included for O, and left out for the metals. The nuclear g-factors are 5.586 for ¹H, −0.758 for ¹⁷O, 1.231 for ¹¹⁵In, 1.344 for ⁶⁹Ga and 0.350 for ⁶⁷Zn, from PySCF's table. An atom's spin is that within its own sphere, so the atoms' spins add up to less than one, and H's small sphere holds only about 37% of a neutral H atom's. The spread is the share of the atoms over which the spin lies, by the participation ratio of their spins' sizes. The pattern's standard deviation is that in field of all the ESR lines together, resolved splittings included, from the couplings of all the cell's In, Ga and H, taken as those isotopes, over all directions, at a g of 2 and in a much greater field. It isn't one line's width, and where one nucleus gives most of it, ESR may see separate lines. In, Ga and Zn count as bonded to O within 2.65, 2.35 and 2.5 Å, and to H within 2.45, 2.2 and 2.25, and H to O within 1.3.", "film's_making": "The film is modelled by 8 cubic, periodic and stoichiometric cells of 168 atoms, with no surface and no hydrogen of their own. A learned potential cooled each from a melt, at 10 K/ps from 1,900 to 700 K, at no pressure. r²SCAN relaxed the cells to zero pressure, though a cube keeps a shear stress of about 1 GPa, and aged them: it put a vacancy (neutral, and +2) or a proton at each O, or a hydride beside each metal atom, relaxed, undid that and relaxed again, and kept any form that was over 0.04 eV lower with no O–O or metal–metal bond. A wider search can still find lower ones. A sputtered or ALD film isn't made so, and its structure may differ.", "known_errors": "Such a form is almost never the stable one, and many sites have none. Of about 2,100, 99% lay over the mean of the two neighbouring charges in HSE06, and a neutral H atom by 1.7 to 3.2 eV. In eight small radicals in r²SCAN, each element's largest principal values were on average within 3% of those of PySCF with all electrons. In another, whose spin lies in a p orbital of O, r²SCAN's isotropic part there was 50% too large, and HSE06's 4%. At a Zn with spin in its d shell, the core's term that is left out can exceed the isotropic coupling. In six defects' cells in r²SCAN, four k-points moved the largest isotropic coupling by at most 3%, though in three the gap closed, so a larger cell, which wasn't tried, might not hold the electron so. LAK's and HSE06's values are at r²SCAN's structure, and would differ at their own. No second code has repeated a film.", "lab_check": "Against the largest principal values at ten nuclei, of interstitial Zn in ZnSe, H in CaF₂, muonium in MgO and the radicals ZnH, GaO and InO, HSE06's median miss was 5%, with eight within 30%, which passes our bars of 15% and three quarters. r²SCAN's was 5%, and LAK's 6%. But the only Ga and In among them, in GaO and InO, were 46 and 68% too small in HSE06, 30 and 44% in r²SCAN, and 10 and 12% in LAK. We found no measured coupling of a vacancy, or in a film.", "series": "Hyperfine couplings: single H atoms in oxygen vacancies in amorphous InGaZnO₄", "cell": {"name": "cell 2, site 134", "atoms_with_no_defect": "In24 Ga24 Zn24 O96", "side_Å": 12.93, "film's_density_g/cm³": 5.84}, "charge": "0", "hydrogen_is": "H on metal", "metals_about_the_vacant_site_in_the_perfect_film": "In3Zn", "atoms_within_4_Å_of_the_defect_or_described_below,_by_their_numbers_in_this_cell,_xyz_in_Å": "the vacant site: -0.09 0.05 0.85; H 167: 0.00 0.00 0.00; Zn 54: 1.47 -0.02 -0.88; In 0: -1.36 -1.34 -0.15; O 88: 0.64 1.99 2.15; In 16: -0.15 2.46 0.31; O 106: 0.81 1.86 -1.46; O 80: 0.48 -2.52 0.12; O 151: -2.64 -0.27 1.19; In 9: 0.88 0.43 3.45; O 96: -1.99 1.94 -0.52; O 81: -1.72 -0.55 -2.21; Zn 70: -0.60 1.11 -2.59; O 133: 1.82 -1.30 2.69; O 161: 2.93 0.48 0.26; Ga 45: 0.70 -2.68 1.91; O 90: -1.09 -2.49 2.32; O 156: -1.21 0.30 3.74; O 137: 2.19 -1.51 -1.92; In 14: -2.54 -1.18 3.25; Ga 46: -3.58 0.97 0.20; Zn 67: 1.23 -3.35 -1.43; In 22: 3.67 -0.87 1.58; O 149: 0.53 -0.14 -3.92; O 119: -2.75 -2.86 -0.30; Zn 71: 5.38 -4.70 4.18; Ga 32: 5.11 -3.50 1.38; O 135: 4.61 -3.22 3.14", "about_this_form": ["A wider search in r²SCAN has since found a lower form at this site and charge."], "electrons": "one more than O²⁻, OH⁻, H⁻ and H₂ need", "spin's_spread": {"r²SCAN": 0.031, "LAK": 0.029, "HSE06": 0.025}, "atom_with_the_most_spin_in_its_sphere": {"r²SCAN": "In 22", "LAK": "In 22", "HSE06": "In 22"}, "nuclei,_which_are_any_H_and_the_atoms_with_the_most_spin_or_contact_density": [{"nucleus": "¹H of atom 167", "neighbours_(and_how_many_O_each_metal_has)": "Zn at 1.71 Å (3 O), In at 1.91 Å (4 O); nearest O at 2.50 and 2.57 Å", "spin_in_s,_p_and_d": {"r²SCAN": "0.001 0.000 0.000", "LAK": "0.001 0.000 0.000", "HSE06": "0.001 0.000 0.000"}, "isotropic_coupling_MHz": {"r²SCAN": 4.9, "LAK": 3.7, "HSE06": 3.8}, "principal_values_MHz": {"r²SCAN": [4.2, 4.4, 6.2], "LAK": [3.0, 3.1, 5.0], "HSE06": [3.0, 3.2, 5.1]}}, {"nucleus": "¹¹⁵In of atom 22", "neighbours": "O at 2.03, 2.12 and 2.21 Å; nearest metal Ga at 3.00 Å", "from_the_defect_Å": 3.94, "in_the_perfect_film": "O at 2.09, 2.13, 2.16, 2.18, 2.20 and 2.38 Å; nearest metal Zn at 3.03 Å", "moved_from_there_Å": 2.86, "spin_in_s,_p_and_d": {"r²SCAN": "0.201 0.092 -0.003", "LAK": "0.214 0.100 -0.008", "HSE06": "0.236 0.091 0.001"}, "isotropic_coupling_MHz": {"r²SCAN": 6518, "LAK": 6890, "HSE06": 6805}, "principal_values_MHz": {"r²SCAN": [6425, 6429, 6700], "LAK": [6785, 6789, 7096], "HSE06": [6706, 6709, 6998]}}, {"nucleus": "¹⁷O of atom 161", "neighbours_(and_how_many_O_each_metal_has)": "Ga at 1.83 Å (4 O), Zn at 1.91 Å (3 O), In at 2.03 Å (3 O)", "from_the_defect_Å": 2.98, "in_the_perfect_film": "Ga at 1.83 Å (4 O), Zn at 1.91 Å (4 O), In at 2.16 Å (6 O)", "moved_from_there_Å": 0.33, "spin_in_s,_p_and_d": {"r²SCAN": "0.004 0.061 0.000", "LAK": "0.004 0.061 0.000", "HSE06": "0.005 0.060 0.000"}, "isotropic_coupling_MHz": {"r²SCAN": -37.5, "LAK": -37.8, "HSE06": -39.3}, "principal_values_MHz": {"r²SCAN": [-25.0, -25.3, -62.1], "LAK": [-25.9, -26.4, -61.0], "HSE06": [-26.9, -27.0, -64.0]}}, {"nucleus": "¹⁷O of atom 135", "neighbours_(and_how_many_O_each_metal_has)": "Ga at 1.85 Å (4 O), Zn at 1.97 Å (4 O), Zn at 1.98 Å (4 O)", "from_the_defect_Å": 6.16, "in_the_perfect_film": "Ga at 1.83 Å (4 O), Zn at 1.93 Å (4 O), Zn at 1.96 Å (4 O)", "moved_from_there_Å": 0.06, "spin_in_s,_p_and_d": {"r²SCAN": "0.008 0.054 0.000", "LAK": "0.008 0.058 0.000", "HSE06": "0.008 0.051 0.000"}, "isotropic_coupling_MHz": {"r²SCAN": -66.9, "LAK": -69.4, "HSE06": -67.0}, "principal_values_MHz": {"r²SCAN": [-56.1, -56.5, -88.3], "LAK": [-58.8, -59.1, -90.3], "HSE06": [-56.3, -56.6, -88.0]}}, {"nucleus": "⁶⁷Zn of atom 71", "neighbours": "O at 1.91, 1.97, 2.04 and 2.12 Å; nearest metal Ga at 3.00 Å", "from_the_defect_Å": 7.98, "in_the_perfect_film": "O at 1.90, 1.93, 2.06 and 2.14 Å; nearest metal Ga at 3.03 Å", "moved_from_there_Å": 0.09, "spin_in_s,_p_and_d": {"r²SCAN": "0.005 0.005 0.002", "LAK": "0.005 0.005 0.002", "HSE06": "0.005 0.004 0.001"}, "isotropic_coupling_MHz": {"r²SCAN": 23.4, "LAK": 22.5, "HSE06": 20.4}, "principal_values_MHz": {"r²SCAN": [22.2, 22.4, 25.6], "LAK": [21.3, 21.6, 24.8], "HSE06": [19.4, 19.6, 22.4]}}, {"nucleus": "¹¹⁵In of atom 9", "neighbours": "O at 2.05, 2.11, 2.11, 2.21 and 2.38 Å; nearest metal Ga at 3.02 Å", "from_the_defect_Å": 2.8, "in_the_perfect_film": "O at 2.02, 2.05, 2.09, 2.33 and 2.35 Å; nearest metal Ga at 3.13 Å", "moved_from_there_Å": 0.65, "spin_in_s,_p_and_d": {"r²SCAN": "0.005 0.003 0.000", "LAK": "0.004 0.003 0.000", "HSE06": "0.005 0.003 0.000"}, "isotropic_coupling_MHz": {"r²SCAN": 149, "LAK": 112, "HSE06": 130}, "principal_values_MHz": {"r²SCAN": [146, 146, 155], "LAK": [109, 109, 118], "HSE06": [126, 127, 136]}}, {"nucleus": "⁶⁹Ga of atom 32", "neighbours": "O at 1.83, 1.85, 1.86 and 1.92 Å; nearest metal Zn at 2.89 Å", "from_the_defect_Å": 6.32, "in_the_perfect_film": "O at 1.82, 1.83, 1.85 and 1.88 Å; nearest metal Zn at 3.05 Å", "moved_from_there_Å": 0.03, "spin_in_s,_p_and_d": {"r²SCAN": "-0.002 -0.001 0.006", "LAK": "-0.004 -0.003 0.006", "HSE06": "-0.002 -0.001 0.006"}, "isotropic_coupling_MHz": {"r²SCAN": -40.2, "LAK": -68.8, "HSE06": -37.0}, "principal_values_MHz": {"r²SCAN": [-30.6, -44.8, -45.3], "LAK": [-58.1, -74.0, -74.1], "HSE06": [-26.7, -42.1, -42.4]}}], "ESR_pattern's_standard_deviation_mT": {"whole": {"r²SCAN": 669.2, "LAK": 707.3, "HSE06": 698.5}, "without_the_nucleus_that_adds_most": {"r²SCAN": 16.2, "LAK": 12.4, "HSE06": 14.1}}, "run_times": ["r²SCAN single point with spin, and hyperfine couplings, in VASP (168 atoms): 2,505 s on 16 vCPUs (AMD EPYC).", "LAK single point with spin, and hyperfine couplings, in VASP (168 atoms): 3,819 s on 16 vCPUs (AMD EPYC).", "HSE06 single point with spin, and hyperfine couplings, in VASP (168 atoms): 3,874 s on 32 vCPUs (AMD EPYC)."]}